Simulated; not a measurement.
{"formula": "Sr3In8Al3", "space_group": "Immm", "property": "Bader charges", "method": {"name": "r²SCAN, with Bader's analysis of the density", "program": "our DFT code", "known_error": "In our tests on over 100 crystals, our DFT code's and VASP's mean charges of an element differed by 0.01 e in the median, and by about 0.3 e at most, in perchlorates, where our DFT code's match a calculation with all the electrons."}, "notes": ["Sites are numbered by element in the order of the structure's list, and are given only where an element's atoms differ by 0.05 e or more.", "A Bader charge is not an oxidation state: in a salt it's usually smaller, and in an alloy it also counts how the atoms share the space.", "Our own script averages the atoms' charges, and gives any maximum of the density on a bond between two like atoms of a non-metal or metalloid to those atoms.", "Electrons between the atoms, as in an electride, count as an atom's unless the density has a maximum there."], "structure": {"cell": {"a": 4.881, "b": 10.947, "c": 13.775}, "sites": [["Sr", "2a", 0, 0, 0], ["Sr", "4i", 0, 0, 0.3072], ["In", "8l", 0, 0.2867, 0.1362], ["In", "8l", 0, 0.3664, 0.3472], ["Al", "2d", 0.5, 0, 0.5], ["Al", "4h", 0, 0.1865, 0.5]], "relaxed_in": "r²SCAN", "starting_structure": "a calculated one from the Alexandria database"}, "values": {"mean_charges_e": {"Sr": 1.33, "In": -0.52, "Al": 0.05}, "charges_of_unlike_sites_e": {"In1": -0.46, "In2": -0.57}, "mean_basin_volumes_Å3": {"Sr": 20.6, "In": 30.1, "Al": 21.9}}, "ground_state": {"method": "r²SCAN", "program": "our DFT code", "energy_above_hull_meV_per_atom": 82, "magnetic_order": "none"}, "run_times": {"this_property": ["Our DFT code, r²SCAN single point with Bader charges (14 atoms, 288 k-points): 15 s on 16 vCPUs (AMD EPYC)."]}}